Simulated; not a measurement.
{"formula": "C4H14O6P2Sn", "space_group": "P2_1/c", "property": "refractive index and optical absorption", "method": {"name": "r²SCAN+rVV10 by independent particles, moved to HSE06's gap, without excitons, local fields, phonons or spin–orbit coupling", "program": "dft", "known_error": "In our tests on 54 crystals with direct gaps over 1.2 eV, it missed the refractive index measured below the gap by 3% on average, while Abbe numbers were about a quarter too high, and absorption near the edge was often only half the measured."}, "notes": ["Local fields would lower the index and the absorption most for light polarised perpendicular to its chains.", "The onsets share the error of HSE06's gap. In our tests on 19 crystals other than halides to which it gave over 6 eV, HSE06 missed the measured gap, mostly an edge of absorption, by 0.65 eV on average, and was usually too narrow.", "Coordinates of k are in the reciprocal axes of the conventional cell.", "The remaining notes are on the crystal's structure and ground state.", "The gap in r²SCAN+rVV10 is typically 20 to 30% too narrow, by our tests."], "values": {"refractive_index_at_long_wavelengths": 1.61, "electronic_permittivity": 2.59, "refractive_index_at_589_nm": 1.62, "refractive_index_at_589_nm_by_polarisation": {"at 3° from c": 1.6, "along b": 1.62, "nearly perpendicular to the bc plane": 1.65}, "birefringence_at_long_wavelengths": 0.05, "birefringence_at_589_nm": 0.053, "abbe_number": 57, "onset_of_direct_absorption_at_1_per_μm_eV": 7.31, "onset_above_band_gap_eV": 0.22, "onset_of_direct_absorption_at_10_per_μm_eV": 7.47, "direct_absorption_at_589_nm_per_μm": 0, "efficiency_of_an_ideal_solar_cell_0.5_μm_thick_by_direct_absorption_percent": 0.0}, "structure": {"cell": {"a": 5.157, "b": 16.126, "c": 7.79, "beta": 127.22}, "sites": [["Sn", "2a", 0, 0, 0], ["H", "4e", 0.1258, 0.209, 0.7978], ["H", "4e", 0.1425, 0.6065, 0.0237], ["H", "4e", 0.2829, 0.1904, 0.3112], ["H", "4e", 0.2486, 0.2243, 0.5151], ["H", "4e", 0.255, 0.6489, 0.6775], ["H", "4e", 0.4393, 0.5708, 0.883], ["H", "4e", 0.4399, 0.0823, 0.7866], ["C", "4e", 0.1389, 0.2266, 0.3439], ["C", "4e", 0.3565, 0.5866, 0.7211], ["P", "4e", 0.2527, 0.6046, 0.2384], ["O", "4e", 0.0454, 0.5416, 0.2479], ["O", "4e", 0.1914, 0.6959, 0.2835], ["O", "4e", 0.3831, 0.0942, 0.1109]], "relaxed_in": "r²SCAN+rVV10", "starting_structure": "a measured one from the Crystallography Open Database"}, "ground_state": {"method": "r²SCAN+rVV10", "program": "dft", "energy_above_hull_meV_per_atom": 133, "magnetic_order": "none"}, "notes_on_the_results": {"notes": ["Every transition is moved up by 0.98 eV, which makes the least direct gap 7.21 eV, as in HSE06. The band gap in HSE06 is 7.10 eV, and without phonons nothing is absorbed between the two.", "The transition across r²SCAN+rVV10's least direct gap, at a point near k = (0.06, 0.06, 0.35), is weak: its Kane energy 2|p|²/m is 0.12 eV, as a mean over polarisations. That is summed over the 2 transitions within about 0.03 eV of the lowest. The first transition at that point whose mean Kane energy is 1 eV or more lies 0.31 eV higher.", "Some polarisation reaches 1 per μm at 7.24 eV, and at 7.40 eV all of them do, a spread of 0.16 eV. The first polarisation lies nearly perpendicular to the ab plane and the last along b, 90° apart.", "Up to 14 eV, the mean ε₂, smoothed, has peaks of 2.9 at 7.7 eV and 2.1 at 8.3 eV.", "The remaining notes are on the crystal's structure and ground state.", "Its volume ends 7% smaller than in the measured structure from which it began. The calculation leaves out thermal and zero-point expansion."]}, "run_times": {"this_property": ["HSE06 single point with band energies (54 atoms, 12 k-points, bands at 10 k-points): 53 s on 16 vCPUs (AMD EPYC).", "r²SCAN+rVV10 single point with independent-particle optics, 2 runs (54 atoms, 36 k-points): 35 s (1 k-point for the optics, 93 empty bands) and 5.9 min (135 empty bands) on 16 vCPUs (AMD EPYC).", "Together these used 2.0 vCPU-hours."]}}